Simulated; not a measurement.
{"material": "amorphous Zr₆₃Ti₂₇Al₁₀", "nominal_atomic_percent": {"Al": 10.0, "Ti": 27.0, "Zr": 63.0}, "how_its_cells_were_made": "The learned potential PET-MAD-S 1.6 cooled 6 melts of about 100 atoms (starting temperature 2200 to 2400 K) at 25 to 74 K/ps, with its pressure corrected to DFT's, to 45% of their starting temperature, and then to 300 K in a few ps. VASP, in r²SCAN at one k-point, without spin, then relaxed each glass's atoms and volume at 0 K. So fast a quench leaves more disorder than a real glass has, and the composition may really crystallise or unmix.", "cell": "Number 5 of 6. One cell's values scatter about the glass's.", "atoms_in_the_cell": {"Al": 10, "Ti": 27, "Zr": 63}, "structure": {"method": "A learned potential's quench, relaxed in r²SCAN by VASP.", "cubic_cell_side_angstrom": 12.792, "positions_angstrom": {"Al": [[4.86, 7.24, 6.58], [4.91, 2.5, 12.15], [0.66, 8.4, 8.28], [3.01, 0.97, 8.35], [2.44, 8.3, 6.13], [8.22, 4.04, 3.06], [1.13, 3.92, 0.28], [1.29, 10.03, 10.23], [1.46, 4.84, 10.58], [6.86, 3.58, 8.77]], "Ti": [[10.57, 12.51, 11.58], [11.69, 5.01, 11.58], [3.43, 2.92, 4.2], [3.3, 11.76, 10.31], [10.59, 0.26, 6.31], [6.65, 9.2, 6.57], [2.85, 3.27, 6.74], [3.17, 5.64, 4.92], [3.2, 9.87, 12.5], [10.5, 0.88, 9.06], [2.46, 5.26, 2.32], [1.08, 10.48, 1.78], [5.19, 4.57, 6.61], [4.57, 7.75, 3.86], [7.55, 11.97, 2.4], [6.08, 2.81, 4.41], [8.25, 12.16, 9.9], [12.54, 5.97, 3.32], [3.22, 2.52, 1.46], [5.71, 10.75, 10.85], [5.96, 9.92, 0.91], [11.05, 11.5, 1.38], [11.64, 4.5, 1.53], [11.03, 2.75, 6.85], [11.74, 2.41, 11.02], [8.3, 1.32, 7.79], [4.31, 10.16, 5.66]], "Zr": [[0.94, 6.82, 0.44], [0.4, 0.15, 9.43], [0.67, 2.97, 8.63], [1.18, 12.1, 12.31], [5.53, 1.65, 6.9], [6.22, 8.0, 11.66], [1.15, 10.67, 4.62], [4.35, 12.49, 0.24], [8.12, 3.66, 6.08], [8.94, 11.08, 7.38], [0.68, 1.08, 6.16], [6.94, 2.16, 1.24], [10.33, 5.48, 5.9], [11.29, 10.62, 9.49], [11.9, 0.17, 3.66], [5.71, 0.86, 10.09], [0.85, 2.95, 3.33], [10.88, 3.1, 3.92], [3.93, 10.49, 2.78], [4.05, 7.57, 1.08], [12.45, 7.61, 5.69], [1.99, 10.97, 7.49], [9.7, 4.06, 9.13], [6.86, 9.26, 3.64], [5.44, 11.58, 8.0], [4.05, 3.63, 9.48], [2.59, 7.47, 10.76], [5.2, 4.61, 2.45], [9.28, 8.41, 5.54], [10.54, 7.03, 0.53], [1.8, 7.99, 3.28], [8.95, 6.61, 10.74], [8.9, 9.42, 1.57], [7.24, 6.67, 1.33], [7.55, 12.3, 12.49], [4.08, 9.09, 8.74], [9.24, 4.16, 0.25], [6.69, 4.67, 11.48], [3.75, 5.04, 12.39], [2.55, 5.99, 7.95], [0.55, 4.66, 5.79], [9.67, 6.61, 3.16], [11.75, 10.41, 6.6], [2.23, 1.87, 11.29], [5.28, 6.35, 9.35], [2.03, 0.26, 2.57], [6.91, 6.23, 4.68], [7.75, 6.29, 7.59], [6.7, 11.92, 5.34], [9.68, 1.25, 1.59], [12.26, 9.63, 12.49], [8.51, 1.2, 4.42], [9.6, 11.09, 4.16], [10.37, 7.92, 8.2], [12.01, 7.67, 10.67], [7.45, 8.9, 9.1], [12.48, 1.55, 0.92], [9.11, 9.7, 11.4], [3.34, 0.18, 5.42], [11.7, 9.02, 2.98], [5.09, 0.54, 3.04], [12.26, 5.62, 8.52], [8.44, 2.06, 10.98]]}}, "density": {"method": "The volume that VASP's r²SCAN gave after the learned potential's quench.", "known_error": "Against 31 measured amorphous metals it was 3% high on average, and its root-mean-square error in a change was 9%.", "g_per_cm3": 5.8}, "resistivity": {"method": "Calculated by the Kubo–Greenwood formula, in r²SCAN without spin, by our plane-wave PAW DFT code, at 500 eV on a shifted 3×3×3 mesh. The formula's delta function is broadened to a half-width of 0.1 eV at 1/e of its height. The conductivity is averaged over the axes. The structure is VASP's relaxed one, with no thermal motion, so the temperature enters only by the Fermi function. Spin–orbit coupling, localisation beyond the cell, and a real sample's impurities, voids and surfaces are left out.", "known_error": "It narrowly missed our bar on 93 measured amorphous metals with under 40% of Mn, Fe and Co. It was about 10% low on average, and the root-mean-square error of the logarithm was 26% (32% among films), against 53% for one constant. By a split made afterwards, the 71 that are based on transition metals give 21% against 28%, with 83% of clearly different pairs in the right order, where our bar is 85%. All ten that measure over 300 µΩ cm came out at 0.4 to 0.7 of that. Only one of the 93 held nitrogen, and none was a boride or phosphide of an early transition metal.", "at_300_k_microohm_cm": 158.0, "at_other_broadenings_microohm_cm": {"0.05 eV": 162.0, "0.2 eV": 157.0, "0.4 eV": 151.0}, "notes_on_the_results": {"cautions": ["Among the checked alloys that were calculated at 100 to 200 µΩ cm, one constant did as well as this method (22%), so a small difference from another such alloy may not be real."]}}, "density_of_states": {"method": "Our sums over the same levels, in r²SCAN without spin, by our plane-wave PAW DFT code, each broadened by exp(−x²/s²) with s = 0.15 eV, and counting both spins.", "known_error": "It wasn't checked against measurements. A measured Sommerfeld coefficient is larger than the bare one, by the electrons' coupling to vibrations and spins.", "at_the_fermi_level_per_ev_and_atom": 1.2}, "run_times": ["r²SCAN ground state and Kubo–Greenwood sums in our DFT code (100 atoms): 376 s on 16 vCPUs (AMD EPYC)."]}